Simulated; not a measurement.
{"formula": "GaAsO4", "space_group": "P3_121", "property": "point defect", "of": {"defect": "O vacancy", "site": ["O", "6c", 0.1014, 0.7044, 0.7949]}, "method": {"name": "DD-RSH-CAM supercell at one k-point, with the atoms held where r²SCAN left them after a search in PBEsol, and corrected for its size", "program": "VASP 6.6.1, with our DFT code for the band gap and the permittivities, and pydefect 0.10.1 for the correction", "known_error": "Seven anion vacancies' levels were 0.2 eV from measured ones on average."}, "notes": ["Charges from +2 to 0 were calculated, in a supercell of 72 atoms whose images lie 10.0 Å apart. There, at one mean-value k-point, away from Γ, VASP relaxed nine defect structures with PBEsol, and then, with r²SCAN, the best at each charge that the defect held. A relaxation stops, often at its first step in the second functional, once it is predicted to gain under 4 meV more in the first or 8 meV in the second, and that gain is counted. One that runs out of steps may have up to 50 meV left. The size correction (after Kumagai and Oba) uses a static permittivity of 5.9 to 6.0 by axis. Of two sites it is on the one that is lowest at a charge of +2, by 0.44 eV in PBEsol. Its other charges were started only there, and on another site its levels may differ.", "Only the nearest neighbours are listed, so longer bonds may be left out.", "In our tests on nine oxides of Zn, Cd or main-group metals, DD-RSH-CAM's gap was always wider than the measured one, by 0.7 eV on average. So this gap may be too wide, and levels may lie nearer one edge or both than is given.", "The remaining notes are on the crystal's structure and ground state.", "The gap in r²SCAN is typically 20 to 30% too narrow, by our tests."], "caution": "Some of these results are doubtful; see the notes after them.", "structure": {"cell": {"a": 4.999, "c": 11.439}, "sites": [["Ga", "3a", 0.451, 0, "1/3"], ["As", "3b", 0.4491, 0, "5/6"], ["O", "6c", 0.0801, 0.6825, 0.2836], ["O", "6c", 0.1014, 0.7044, 0.7949]], "relaxed_in": "r²SCAN", "starting_structure": "a measured one from the Crystallography Open Database"}, "values": {"host_band_gap_eV": 7.95, "stable_charges": [2, 0], "further_charges_may_be_stable": true, "transition_levels": [{"charges": "+2/0", "above_valence_band_eV": 4.38, "below_conduction_band_eV": 3.57}]}, "ground_state": {"method": "r²SCAN", "program": "our DFT code", "energy_above_hull_meV_per_atom": 0, "magnetic_order": "none"}, "notes_on_the_results": {"notes": ["VASP then ran DD-RSH-CAM on three of the defect's structures and on the perfect cell, with the atoms held. Those are the states that were stable in r²SCAN or might become so, and the hybrid hasn't tested any other charge. The valence-band top is the perfect cell's highest level, moved by r²SCAN's step from its k-point to the true top, and the gap of 8.0 eV is DD-RSH-CAM's by our DFT code. DD-RSH-CAM's share of exact exchange falls from 100% at short range to 34% at long range, which is the inverse of the crystal's electronic permittivity, and is half way between at 0.4 Å.", "As the Fermi level rises through the gap, the defect's charge goes from +2 to 0. (+2/0) lies 4.38 eV above the valence-band top and 3.57 eV below the conduction-band bottom. It takes more than one electron at once (negative U), and there the charge +1 lies 0.26 eV higher. No negative state was found to be stable in the gap.", "Counting from the valence-band top, the study from r²SCAN's energies, in HSE06's gap of 5.4 eV, has (+2/0) at 2.56 eV. That puts (+2/0) 2.85 eV below HSE06's conduction-band bottom.", "At a charge of +2, one Ga atom nearby moves 1.3 Å, and then has 4 O at 1.82 to 1.99 Å, while one other Ga atom moves 1.3 Å away from the site. At a charge of 0, its nearest As (at first 1.68 Å away) moves about 0.25 Å inwards, and its nearest Ga (at first 1.84 Å away) moves about 0.25 Å inwards.", "At a charge of +1, DD-RSH-CAM leaves a force of 1.9 eV/Å, net of any in the perfect cell, on an atom of a localised state that misses being stable by 0.26 eV, so that state might gain up to some tenths of an eV by relaxing.", "No run was made at a negative charge, since the search stops where PBEsol shows no level of the defect's own for more electrons, so such a state isn't ruled out."]}, "run_times": {"this_property": ["Our DFT code, r²SCAN DFPT permittivity and Born charges with their ground state (18 atoms, 50 k-points, further k-points of its own for the field's response): 12 s on 16 vCPUs (AMD EPYC).", "Our DFT code, RPA@r²SCAN dielectric matrix at one q-point with its ground state (18 atoms, 4 k-points, 1,033 empty bands, 150 eV screening cutoff): 19 s on 16 vCPUs (AMD EPYC).", "Our DFT code, DD-RSH-CAM single point (18 atoms, 36 k-points): 49 s on 16 vCPUs (AMD EPYC).", "Our DFT code, r²SCAN single point (18 atoms, 50 k-points): 8 s on 4 vCPUs (AMD EPYC 9R45).", "Our DFT code, HSE06 single point (18 atoms, 36 k-points): 29 s on 16 vCPUs (AMD EPYC).", "Our DFT code, r²SCAN single point with band energies (18 atoms, 72 k-points, bands at 4 k-points): 12 s on 4 vCPUs (Intel Xeon 6975P-C).", "Our DFT code, r²SCAN DFPT Γ-point phonons, permittivity and Born charges with their ground state (18 atoms, 50 k-points, further k-points of its own for the field's response): 1.8 min on 4 vCPUs (Intel Xeon 6975P-C).", "pydefect, finite-size charge corrections, 9 runs: 2 to 3 s each on 4 vCPUs, summing to 19 s.", "Its runs, timed or not, include those on the perfect crystal, and the semilocal search for the defect's structures."]}}